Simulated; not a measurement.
{"formula": "AgZn2GaO4", "space_group": "I-42m", "property": "Seebeck coefficient against doping and temperature", "of": {"carriers": "electrons"}, "method": {"name": "Boltzmann equation at a constant relaxation time, on r²SCAN's bands with spin–orbit coupling", "program": "The DFT code and BoltzTraP2 26.3.1", "known_error": "In our tests on 18 doped crystals with gaps under 1 eV in r²SCAN, it missed 76 measured coefficients by 24 μV/K in the median, and nine in ten by under 100."}, "notes": ["BoltzTraP2 interpolated the bands from 129 k-points that symmetry leaves distinct, and misses further points near the edges by about 2 meV.", "The undoped values hang on the gap, and the coefficient above all on the assumption that electrons and holes have the same relaxation time. At 300 K they hold only for a perfect crystal, since a real one's defects can outnumber so few carriers. At 300 K the coefficient can be tens of μV/K off, since the sums count no state over 18 kT from the Fermi level.", "Each mass is that of one parabolic band with as many electrons and the same conductivity or Seebeck coefficient. Those are of the electrons alone, and count the undoped crystal's own among them.", "The values without an axis are for grains of all orientations side by side.", "While one sign of carrier conducts, the coefficient depends on how the relaxation time changes with energy, and not on its length. The second set of values has scattering in proportion to the density of states, which in doped crystals missed measurements by more, nearly always falling short, and sometimes had the wrong sign.", "The highest power factor is sought among the dopings of 10¹⁷ to 10²¹ per cm³ that give the coefficient the carriers' own sign, and leave the Fermi level within 0.5 eV of the gap.", "Doping only moves the Fermi level in the static crystal's bands, which is crude at 10²¹ per cm³. Phonon drag and polarons are left out, and whether the crystal can be so doped or so heated isn't calculated.", "The remaining notes are on the crystal's structure and ground state.", "r²SCAN puts Cu's and Ag's filled d levels too high, so such a compound's gap is typically 0.8 to 1.5 eV too narrow, and can close."], "caution": "Some of these results are doubtful; see the notes after them.", "structure": {"cell": {"a": 4.84, "c": 8.588}, "sites": [["Ag", "2a", 0, 0, 0], ["Zn", "4d", 0, 0.5, 0.25], ["Ga", "2b", 0, 0, 0.5], ["O", "8i", 0.2091, 0.2091, 0.3637]], "relaxed_in": "r²SCAN", "starting_structure": "a calculated one from the Alexandria database"}, "values": {"net_doping_per_cm3": [1e+18, 1e+19, 1e+20, 1e+21], "seebeck_coefficient_microvolt_per_K": {"300 K": [-280, -113, -32, null], "600 K": [-289, -186, -63, null], "900 K": [-202, -191, -92, null]}, "seebeck_coefficient_with_scattering_by_density_of_states_microvolt_per_K": {"300 K": [-228, -73, -12, null], "600 K": [-257, -134, -27, null], "900 K": [-175, -146, -45, null]}, "seebeck_coefficient_by_axis_microvolt_per_K": {"a": {"300 K": [-281, -113, -32, null], "600 K": [-281, -186, -63, null], "900 K": [-192, -187, -93, null]}, "c": {"300 K": [-280, -112, -32, null], "600 K": [-304, -186, -63, null], "900 K": [-222, -199, -92, null]}}, "conductivity_over_relaxation_time_1e18_per_ohm_m_s": {"300 K": [0.14, 1.3, 10, null], "600 K": [0.27, 1.3, 9.9, null], "900 K": [1.3, 1.8, 9.7, null]}, "conductivity_over_relaxation_time_by_axis_1e18_per_ohm_m_s": {"a": {"300 K": [0.14, 1.3, 10, null], "600 K": [0.26, 1.2, 9.8, null], "900 K": [1.3, 1.8, 9.6, null]}, "c": {"300 K": [0.15, 1.4, 10, null], "600 K": [0.27, 1.3, 10, null], "900 K": [1.3, 1.9, 10, null]}}, "undoped_seebeck_coefficient_microvolt_per_K": {"300 K": -605, "600 K": -292, "900 K": -202}, "undoped_seebeck_coefficient_with_scattering_by_density_of_states_microvolt_per_K": {"300 K": -648, "600 K": -284, "900 K": -178}, "undoped_seebeck_coefficient_by_axis_microvolt_per_K": {"a": {"300 K": -575, "600 K": -277, "900 K": -191}, "c": {"300 K": -665, "600 K": -323, "900 K": -224}}, "undoped_conductivity_over_relaxation_time_1e18_per_ohm_m_s": {"300 K": 0.001, "600 K": 0.2, "900 K": 1.3}, "undoped_conductivity_over_relaxation_time_by_axis_1e18_per_ohm_m_s": {"a": {"300 K": 0.001, "600 K": 0.2, "900 K": 1.2}, "c": {"300 K": 0.0011, "600 K": 0.2, "900 K": 1.3}}, "undoped_carriers_of_each_sign_per_cm3": {"300 K": 7000000000000000.0, "600 K": 1.5e+18, "900 K": 1e+19}, "fermi_level_above_the_conduction_band_bottom_eV": {"300 K": [-0.01, 0.08, 0.34, null], "600 K": [-0.05, 0.05, 0.33, null], "900 K": [0.01, 0.05, 0.31, null]}, "conductivity_mass_in_electron_masses": {"300 K": [0.2, 0.21, 0.28, null], "600 K": [0.22, 0.23, 0.28, null], "900 K": [0.24, 0.25, 0.29, null]}, "seebeck_mass_in_electron_masses": {"300 K": [0.19, 0.19, 0.23, null], "600 K": [0.2, 0.2, 0.23, null], "900 K": [0.21, 0.21, 0.24, null]}, "highest_power_factor_over_relaxation_time_1e10_W_per_m_K2_s": {"300 K": 1.7, "600 K": 4.7, "900 K": 8.6}, "doping_at_that_power_factor_per_cm3": {"300 K": 7e+18, "600 K": 2e+19, "900 K": 5e+19}, "seebeck_coefficient_at_that_power_factor_microvolt_per_K": {"300 K": -131, "600 K": -131, "900 K": -122}, "gap_of_these_bands_eV": 0.43}, "ground_state": {"method": "r²SCAN", "program": "dft", "energy_above_hull_meV_per_atom": 79, "magnetic_order": "none"}, "notes_on_the_results": {"notes": ["The undoped crystal's own electrons and holes change the coefficient by 10 μV/K or more up to 10¹⁸ per cm³ at 600 K and up to 10¹⁹ at 900 K, and the second set's often at heavier doping and lower temperature too. Those values hang on the gap, and on giving electrons and holes the same relaxation time. r²SCAN usually makes a gap too narrow. HSE06 gives these bands a gap of 1.60 eV.", "The bands have a gap of 0.43 eV, against a gap of 0.48 eV without spin–orbit coupling.", "Within 0.3 eV of their bottom, the conduction bands have minima at Γ (one valley).", "A null Seebeck coefficient at one doping is where the Fermi level would lie over 0.5 eV beyond the gap, which wasn't calculated."]}, "run_times": {"this_property": ["r²SCAN+SOC single point with band energies, 2 runs (8 atoms, 200 k-points): 10 s (bands at 50 k-points) and 12 s (bands at 100 k-points) on 16 vCPUs (AMD EPYC).", "r²SCAN+SOC single point with band energies, 2 runs (8 atoms, 200 k-points): 13 s (bands at 3 k-points) and 19 s (bands at 16 k-points) on 4 vCPUs (AMD EPYC).", "BoltzTraP2, band interpolation and Boltzmann transport (8 atoms, 10 bands, 129 irreducible k-points): 17 s on 4 vCPUs (AMD EPYC).", "BoltzTraP2, band interpolation and search for valleys (8 atoms, 10 bands, 129 irreducible k-points): 13 s on 4 vCPUs (AMD EPYC).", "Together these used 10 vCPU-minutes."]}}